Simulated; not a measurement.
{"formula": "Tl3UNp2Te6", "space_group": "C2/m", "property": "magnetic ordering temperature, exchange couplings and magnons", "method": {"name": "r²SCAN+rVV10 fit to collinear orders' energies, with a classical Monte Carlo", "program": "The DFT code and UppASD 6.0.2", "known_error": "Our tests had too few crystals with such spins to give its error."}, "notes": ["The couplings are from the energies of collinear orders, with the relaxed crystal held. 23 runs were made, in cells of up to 24 atoms. The k-meshes have 24 to 45 points.", "The Curie–Weiss temperature is much rougher than an ordering temperature, and can have the wrong sign where couplings compete.", "The remaining notes are on the crystal's structure and ground state.", "A partly filled 5f shell has several states in r²SCAN, and a calculation can end in one that is up to 0.1 eV per atom above the lowest, with another gap and another ranking of the magnetic orders.", "The ground state's moments on uranium and neptunium are the spins alone, without the orbital moments that spin–orbit coupling brings. The real moments on uranium and neptunium, and their order, may be quite different, or they may vanish.", "With spin–orbit coupling a gap in r²SCAN+rVV10 is usually too narrow, so it needn't be nearer the real one than the gap without.", "r²SCAN+rVV10 can choose the wrong magnetic order, or give one to a crystal that really has none."], "caution": "Some of these results are doubtful; see the notes after them.", "values": {"curie_temperature_K": null}, "structure": {"cell": {"a": 7.825, "b": 13.519, "c": 8.506, "beta": 107.7}, "sites": [["Tl", "2a", 0, 0, 0], ["Tl", "4g", 0, 0.3337, 0], ["U", "2d", 0, 0.5, 0.5], ["Np", "4h", 0, 0.1668, 0.5], ["Te", "4i", 0.241, 0, 0.7213], ["Te", "8j", 0.2404, 0.3332, 0.7213]], "relaxed_in": "r²SCAN+rVV10", "starting_structure": "a calculated one from the Alexandria database"}, "ground_state": {"method": "r²SCAN+rVV10", "program": "dft", "energy_above_hull_meV_per_atom": 0, "magnetic_order": "ferromagnetic"}, "notes_on_the_results": {"notes": ["The fit is too poor for any of the figures below to be given as a value. Such a misfit comes from couplings of more than two spins, from orbitals that are filled differently in different orders, or from longer couplings than could be fitted.", "They are fitted to E = −Σ J e·e over pairs of unit vectors, so a positive J favours parallel spins. There are 8 couplings, out to 8.5 Å, which take in those of longer bonds. Of the couplings, 7 are too small to tell from none, and taken as none. The fit has no separate term for 4 bonds within that reach, the shortest at 7.83 Å, so their couplings are either missing or taken in by others. The fit misses the energies by 33 meV per spin, where those energies span 150 meV per spin. The spins are U 3.0 and Np 4.0 μB, by the orders' net moments. Spin–orbit coupling is left out, and the functional describes the f moments of Np and U badly, so what follows may be far from the truth.", "The chief couplings in meV, each with the first atom's number of such neighbours: Np–Np −17.2 (2 at 4.51 Å).", "All of one atom's couplings add up to: U 0.00, Np −34.3 meV.", "Cooled in UppASD, the model ends in a spiral or canted state, 23 meV per spin below this order. In that state the Np–Np pairs at 4.51 Å that are parallel in this order have a mean cosine of −1.00. The gain is under twice what the fit misses its own energies by, so it doesn't show which state is really lower.", "In a classical Monte Carlo (UppASD) it is disordered even at a twenty-fifth of the 133 K of mean field, so no ordering temperature or magnons are given. Its couplings of over a twentieth of the strongest join the spins only into chains. The Curie–Weiss temperature is −104 K for these classical spins.", "With the same couplings, quantum spins that all had one S would have mean-field and Curie–Weiss temperatures (S + 1)/S times as large as these classical ones. But the model's moments differ in size, and if the real spins do too, no such factor holds.", "The remaining notes are on the crystal's structure and ground state.", "The gap depends on the magnetic order: on the k-points of the final runs in r²SCAN+rVV10, an order with opposed spins at +5.2 meV per U or Np atom has a gap about 0.4 eV wider than the given order's.", "In r²SCAN+rVV10, a gap as narrow as this crystal's is often half the real one, or less."]}, "run_times": {"this_property": ["r²SCAN+rVV10 single point, 22 runs (spin-polarised): from 2.0 min (12 atoms, 45 k-points) to 81 min (24 atoms, 24 k-points) on 16 vCPUs (Intel Xeon), summing to 6.7 h.", "r²SCAN+rVV10 single point (24 atoms, 32 k-points, spin-polarised): 28 min on 32 vCPUs (Intel Xeon).", "r²SCAN+rVV10 single point, with its SCF unconverged (24 atoms, 32 k-points, spin-polarised): 12 min on 16 vCPUs (Intel Xeon).", "UppASD, classical Heisenberg Monte Carlo temperature scan with the model's ground state (3 spins and 2 couplings per cell, supercells of some thousands of spins): 11 s on 16 vCPUs (AMD EPYC).", "Together these used 125 vCPU-hours."]}}